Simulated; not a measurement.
{"formula": "Rb3TlCe3Se8", "space_group": "R-3m", "property": "Bader charges", "method": {"name": "r²SCAN+rVV10, with Bader's analysis of the density", "program": "our DFT code", "known_error": "In our tests on over 100 crystals, our DFT code's and VASP's mean charges of an element differed by 0.01 e in the median, and by about 0.3 e at most, in perchlorates, where our DFT code's match a calculation with all the electrons."}, "notes": ["Sites are numbered by element in the order of the structure's list, and are given only where an element's atoms differ by 0.05 e or more.", "A Bader charge is not an oxidation state: in a salt it's usually smaller, and in an alloy it also counts how the atoms share the space.", "Our own script averages the atoms' charges, and gives any maximum of the density on a bond between two like atoms of a non-metal or metalloid to those atoms.", "Electrons between the atoms, as in an electride, count as an atom's unless the density has a maximum there.", "The values leave out spin–orbit coupling.", "The remaining notes are on the crystal's structure and ground state.", "r²SCAN leaves the 4f electron of trivalent Ce at the Fermi level, which can make an insulator a metal. A partly filled 4f shell has several states in r²SCAN, and a calculation can end in one that is up to 0.1 eV per atom above the lowest.", "r²SCAN+rVV10 can give a metal moments that are too large, or that the real one lacks, and can choose the wrong order."], "caution": "The crystal's structure or ground state is in some doubt; see the notes after the results.", "structure": {"cell": {"a": 8.519, "c": 23.939}, "sites": [["Rb", "9d", 0.5, 0, 0.5], ["Tl", "3a", 0, 0, 0], ["Ce", "9e", 0.5, 0, 0], ["Se", "6c", 0, 0, 0.2664], ["Se", "18h", 0.1645, 0.8355, 0.6004]], "relaxed_in": "r²SCAN+rVV10", "starting_structure": "a calculated one from the Alexandria database"}, "values": {"mean_charges_e": {"Rb": 0.81, "Tl": 0.77, "Ce": 1.86, "Se": -1.1}, "charges_of_unlike_sites_e": {"Se1": -1.22, "Se2": -1.06}, "mean_basin_volumes_Å3": {"Rb": 29.4, "Tl": 23.6, "Ce": 20.5, "Se": 39.3}}, "ground_state": {"method": "r²SCAN+rVV10", "program": "our DFT code", "energy_above_hull_meV_per_atom": 72, "magnetic_order": "ferromagnetic", "kind_of_order_is_decided_in_this_method": false}, "notes_on_the_results": {"notes": ["The basins leave out 3% of the cell, where the density is under 0.001 electrons per bohr³.", "The remaining notes are on the crystal's structure and ground state.", "The magnetic order is undecided, since the lowest states are too close to rank with confidence."]}, "run_times": {"this_property": ["Our DFT code, r²SCAN+rVV10 single point with Bader charges (15 atoms, 6×6×6 k-mesh, spin-polarised): 3.0 min on 16 vCPUs (Intel Xeon)."]}}